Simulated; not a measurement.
{"formula": "BaPb", "space_group": "Cmcm", "property": "relaxed structure and formation energy", "method": {"name": "r²SCAN", "program": "our DFT code", "known_error": "On alloys and other crystals with few anions or none in our tests, it missed measured formation enthalpies by 0.05 eV per atom and volumes by 1.5% on average. Its competing phases and elements may have used one too. Put on one zero, their energies agreed within 0.13 meV per atom in nine of ten, but about one magnetic run in fifty ended in another state."}, "notes": ["A learned potential took the relaxation's first steps, and DFT finished it. No distortion of lower symmetry was looked for, except any that an order of spins or orbitals brings, so the crystal may be unstable against one.", "The values with spin–orbit coupling rest on a further run, with no atom moved. All the others leave it out. In our tests on six compounds, our DFT code and VASP differed by 0.01 eV per atom on average in the coupling's effect on the formation energy.", "The hull is built from a list of measured and predicted phases of these elements, in the same method. Most of those were relaxed by a learned potential and then loosely by DFT, which in a few left the potential's cell as it was.", "Without spin–orbit coupling, which lowers free atoms of Tl, Pb, Bi and Po, the cohesive energy is too high.", "The states at the Fermi level are averaged over about 0.1 eV.", "The formation energy is relative to bcc Ba and fcc Pb."], "values": {"formation_energy_eV_per_atom": -0.793, "energy_above_hull_meV_per_atom": 0, "cohesive_energy_eV_per_atom": 3.22, "band_gap_eV": 0.0, "states_at_fermi_level_per_eV_per_atom": 0.28, "unenhanced_sommerfeld_coefficient_mJ_per_K2_per_mol_of_atoms": 0.65, "density_g_per_cm3": 6.85, "volume_Å3_per_atom": 41.75, "magnetic_order": "none", "formation_energy_with_spin_orbit_eV_per_atom": -0.825, "band_gap_with_spin_orbit_eV": 0.0, "states_at_fermi_level_with_spin_orbit_per_eV_per_atom": 0.3, "dimensions_of_bonding": 3, "is_polar": false, "nearest_neighbours_Å": {"Pb–Pb": 3.14, "Ba–Pb": 3.69}, "neighbours": {"Ba": "7 Pb (4 at 3.69, 1 at 3.70 and 2 at 3.79 Å) and 2 Ba at 4.15 Å", "Pb": "2 Pb at 3.14 Å (102° apart) and 7 Ba (4 at 3.69, 1 at 3.70 and 2 at 3.79 Å)"}, "lowest_mixture_of_other_formulas": [{"formula": "Ba5Pb4", "space_group": "C2/m", "share_of_atoms": 0.562, "formation_energy_eV_per_atom": -0.749, "structure_is_from": "Alexandria"}, {"formula": "Ba3Pb4", "space_group": "P4_2/mnm", "share_of_atoms": 0.438, "formation_energy_eV_per_atom": -0.721, "structure_is_by_analogy": true}], "energy_above_that_mixture_meV_per_atom": -56}, "measured": ["Measured: formation enthalpy -0.7773 eV/atom.", "Measured: formation enthalpy -150 kJ/mol.", "Measured: formation enthalpy -150 kJ/mol, or -0.7773 eV/atom."], "structure": {"cell": {"a": 5.388, "b": 12.736, "c": 4.867}, "sites": [["Ba", "4c", 0, 0.1318, 0.25], ["Pb", "4c", 0, 0.422, 0.25]], "relaxed_in": "r²SCAN", "before_relaxation": {"source": "a calculated one from the Materials Project", "space_group": "Cmcm", "cell": {"a": 5.388, "b": 12.788, "c": 4.895}, "sites": [["Ba", "4c", 0, 0.133, 0.25], ["Pb", "4c", 0, 0.423, 0.25]]}}, "notes_on_the_results": {"notes": ["Learned potentials relaxed some other structures of this formula and put them higher, and DFT didn't calculate them. The nearest are in space groups P4/mmm and Pm-3m, and are estimated to lie about 105 and 145 meV per atom higher.", "The relaxed crystal is itself among the listed phases, one from the Materials Project, and the Materials Project or the COD lists a sample in its space group.", "No moments survive from a start with parallel spins.", "It has no gap, as the valence and conduction bands overlap, by at least 0.61 eV.", "With spin–orbit coupling it has no gap, as the valence and conduction bands overlap by at least 0.54 eV. Without it there is none, as they overlap by at least 0.61 eV. The two overlaps come from different k-points, so a change in them needn't all be the coupling's."]}, "run_times": {"relaxation_and_ground_state": ["Our DFT code, r²SCAN single point, 3 runs (4 atoms): from 6 s (200 k-points, light settings) to 10 s (75 k-points, spin-polarised) on 4 vCPUs (AMD EPYC), summing to 25 s.", "Our DFT code, r²SCAN relaxation (4 atoms, 216 k-points, 6 steps): 13 s on 4 vCPUs (AMD EPYC).", "Our DFT code, r²SCAN relaxation (4 atoms, 1,280 k-points, 4 steps): 14 s on 16 vCPUs (AMD EPYC).", "Our DFT code, r²SCAN single point with band energies, 3 runs (4 atoms, 256 k-points): from 9 s (bands at 40 k-points) to 15 s (bands at 218 k-points) on 4 vCPUs (AMD EPYC), summing to 34 s.", "Our DFT code, r²SCAN single point with band energies (4 atoms, 256 k-points, bands at 703 k-points): 11 s on 16 vCPUs (AMD EPYC).", "Our DFT code, r²SCAN single point with density of states (4 atoms, 864 k-points): 21 s on 4 vCPUs (AMD EPYC).", "Our DFT code, r²SCAN+SOC single point with density of states (4 atoms, 864 k-points): 15 s on 16 vCPUs (AMD EPYC).", "Our DFT code, r²SCAN+SOC single point with band energies (4 atoms, 864 k-points, bands at 14 k-points): 14 s on 16 vCPUs (AMD EPYC).", "Together these used 21 vCPU-minutes."]}}